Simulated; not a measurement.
{"formula": "KCrSnTe3", "space_group": "P2_1/m", "property": "Mössbauer parameters", "of": {"nucleus": "119Sn"}, "method": {"name": "r²SCAN+rVV10", "program": "dft", "known_error": "In our tests its isomer shifts missed 27 measured ones by 0.12 mm/s on average, and its splittings were typically a quarter off, and too large for tin(II)."}, "notes": ["The parameters are for atoms at rest. Velocities are for the γ ray of 23.87 keV. The splitting has the sign of eQVzz, for the excited level's tabulated quadrupole moment Q of −132 mb (Stone, IAEA, INDC(NDS)-0833, 2021).", "The hyperfine field rests on the calculated magnetic order, leaves out its orbital and dipolar parts, and isn't given as a value. At Sb in Pd₂MnSb it was 15% too large (Phys. Rev. C 13, OSTI 7362589).", "The isomer shift is against CaSnO₃ or SnO₂, from the density at the nucleus by a straight line that is fitted to the measured shifts of 27 sites. How well it ranks similar crystals hasn't been tested.", "Spin–orbit coupling is left out, which can move the gradients at and beside Sn and Te. In our tests it moved some heavy elements' by next to nothing, and Bi's in Bi₂Se₃ by over half.", "The gradients are those of the magnetic state, whose order, uneven filling of the orbitals or slight distortion can give a site a gradient or an asymmetry that the structure's symmetry forbids.", "The remaining notes are on the crystal's structure and ground state.", "Without a U, the gap in r²SCAN+rVV10 of a compound with moments on an open d shell can be several times too narrow.", "With spin–orbit coupling a gap in r²SCAN+rVV10 is usually too narrow, so it needn't be nearer the real one than the gap without.", "r²SCAN+rVV10 can choose the wrong magnetic order, or give one to a crystal that really has none."], "caution": "The crystal's structure or ground state is in some doubt; see the notes after the results.", "structure": {"cell": {"a": 8.103, "b": 4.191, "c": 11.833, "beta": 105.17}, "sites": [["K", "2e", 0.0511, 0.25, 0.1676], ["Cr", "2e", 0.553, 0.25, 0.1515], ["Sn", "2e", 0.3604, 0.25, 0.5398], ["Te", "2e", 0.2987, 0.25, 0.9438], ["Te", "2e", 0.6087, 0.25, 0.764], ["Te", "2e", 0.8115, 0.25, 0.3653]], "relaxed_in": "r²SCAN+rVV10", "starting_structure": "a calculated one from the Alexandria database"}, "values": {"sites": {"Sn": {"isomer_shift_mm_per_s": 2.91, "quadrupole_splitting_mm_per_s": 1.02, "Vzz_1e21_V_per_m2": -12.3, "asymmetry": 0.11, "Vzz_axis": "at 52° to its shortest bond (to Te)", "contact_hyperfine_field_T": null}}}, "ground_state": {"method": "r²SCAN+rVV10", "program": "dft", "energy_above_hull_meV_per_atom": 29, "magnetic_order": "antiferromagnetic"}, "notes_on_the_results": {"notes": ["At Sn the calculation gives a contact hyperfine field of size 20.2 T.", "By Löwdin's projections, Sn's valence shell holds 1.73 s and 2.13 p electrons, of which the p orbital along the axis of Vzz holds 0.82 electrons, and the two across it 0.65 each on average. These counts move charge from anions to cations, so they compare only between sites with like neighbours, and to about 0.03 electron. In our tests an imbalance of under 0.2 electron followed the gradient poorly. In a few test crystals an s electron was worth about +3.6 mm/s of shift, and a p electron −0.4.", "The remaining notes are on the crystal's structure and ground state.", "The ground state's band edges weren't searched for again with spin–orbit coupling, so its gap with that may be too wide."]}, "run_times": {"this_property": ["r²SCAN+rVV10 single point with electric field gradients (24 atoms, 60 k-points, spin-polarised): 1.9 min on 16 vCPUs (Intel Xeon).", "r²SCAN+rVV10 single point (24 atoms, 60 k-points, spin-polarised): 2.7 min on 16 vCPUs (Intel Xeon).", "Together these used 73 vCPU-minutes."]}}